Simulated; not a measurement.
{"formula": "Li4P3", "space_group": "Pnma", "property": "optical response and colour of a metal", "method": {"name": "r²SCAN", "program": "dft", "known_error": "In our tests on 21 metals, its reflectance near 633 nm missed the measured one by 4 percentage points in the median, but by 19 to 28 in copper, TiN and AuAl₂, and in an earlier test by 38 in VN."}, "notes": ["The spectrum is that of independent particles, without local fields or spin–orbit coupling. The free electrons' damping isn't calculated, but taken as 0.1 eV. The transitions between bands are smeared by 0.1 eV, and their lifetimes, which would smooth peaks and dips, are left out.", "A reflectance is a flat surface's at normal incidence, and the colour is that of its mirror reflection in daylight. They and ε are means over polarisations. The film is free-standing and has that mean ε, and the sunlight is AM1.5G. The sphere is far smaller than the wavelength, and a value for a range is a mean over photon energy. The dip is the lowest clear local minimum from 390 to 750 nm, and its place is only rough.", "The lowest plasmon is taken as the first energy at which ε₁ rises through zero with an ε₂ under 2, or under 5 if that zero is sharp. The strongest peak of energy loss can lie far higher."], "caution": "Some of these results are doubtful; see the notes after them.", "structure": {"cell": {"a": 11.182, "b": 3.871, "c": 10.155}, "sites": [["Li", "4c", 0.0212, 0.25, 0.1244], ["Li", "4c", 0.0894, 0.25, 0.4322], ["Li", "4c", 0.1726, 0.25, 0.8816], ["Li", "4c", 0.3003, 0.25, 0.1472], ["P", "4c", 0.0322, 0.25, 0.6881], ["P", "4c", 0.3261, 0.25, 0.5314], ["P", "4c", 0.351, 0.25, 0.7428]], "relaxed_in": "r²SCAN", "starting_structure": "a calculated one from the Open Quantum Materials Database"}, "values": {"unscreened_plasma_energy_of_free_electrons_eV": 2.38, "least_unscreened_plasma_energy_over_polarisations_eV": 0.65, "polarisation_of_plasmon_and_onset": "along b", "lowest_plasmon_eV": 1.85, "interband_onset_eV": null, "width_of_clear_window_above_plasmon_eV": 0.0, "reflectance_percent": {"450 nm": 25, "550 nm": 20, "633 nm": 29, "650 nm": 30}, "permittivity_at_633_nm": {"ε1": 7.6, "ε2": 7.4}, "dip_in_reflectance": {"wavelength_nm": 550, "reflectance_percent": 20}, "interband_ε2": {"0.5 eV": 1.6, "0.75 eV": 2.0, "1 eV": 2.0, "1.25 eV": 2.1, "1.5 eV": 3.1, "2 eV": 7.4, "3 eV": 4.6, "5 eV": 8.7}, "colour_CIELAB": {"L*": 54, "a*": 11, "b*": -4, "C*": 11}, "sunlight_absorbed_by_an_opaque_piece_percent": 67, "daylight_through_a_10_nm_film_percent": 63, "width_of_hyperbolic_range_eV": 1.06, "absorption_of_a_small_sphere_in_water_um2_per_um3": {"400 to 700 nm": 8.5, "700 to 1350 nm": 11}, "mean_interband_ε2_from_800_to_2500_nm": 2.2}, "ground_state": {"method": "r²SCAN", "program": "dft", "energy_above_hull_meV_per_atom": 7, "magnetic_order": "none"}, "notes_on_the_results": {"notes": ["The free electrons' plasma energy is 2.38 eV (0.6 along a, 4.0 along b and 0.8 along c). The plasmon is given for light polarised along b, where the crystal conducts best. With the transitions between bands, the lowest plasmon lies at 1.85 eV, where that polarisation's ε₁ rises through zero and ε₂, with the free electrons' part, is 1.7. By axis, the lowest plasmons are: none under 8 eV (a zero at 0.18 eV is too damped) along a, 1.85 eV along b and none under 8 eV (a zero at 0.27 eV is too damped) along c.", "Up to 8 eV, the mean ε₂ of the transitions between bands has local peaks of 7.4 at 2.0 eV, 10 at 4.1 eV and 10 at 6.1 eV. For light polarised along b, the ε₂ of the transitions between bands is already over 1 at 0.3 eV, the lowest energy that is looked at, so no onset is given. It is over 1 at the plasmon, so no clear window, in which it would stay under 1, opens there.", "At 633 nm, by axis, ε is 9.9 + 9.6i along a, 0.73 + 1.5i along b and 12 + 11i along c. Depending on the polarisation, it reflects 36% along a, 10% along b and 40% along c, a contrast of 30 points.", "Between 0.5 and 5 eV, a small sphere of it in water absorbs with its most prominent peak at 1.49 eV, where its cross-section for each volume is 16 μm² per μm³ and ε is −2.3 + 3.0i for the polarisation that absorbs most. By 5 eV that cross-section has risen further, to 33. The sphere's plasmon needs ε₁ near −3.5 and a small ε₂.", "From 0.3 eV, the lowest energy that is looked at, to 1.36 eV the crystal is hyperbolic: ε₁ is negative for one polarisation and positive for another, and in both larger in size than ε₂. The loss matters least at 0.54 eV, where ε is 8.8 + 1.7i along a, −45 + 12i along b and 9.0 + 1.8i along c. Its upper end is set by the negative ε₁, and just beyond it ε is −3.4 + 3.5i along b.", "Its free electrons move almost only along one direction. Such a metal often opens a gap by a Peierls distortion, which needs a larger cell or less symmetry than the relaxation allows."]}, "run_times": {"this_property": ["r²SCAN single point with independent-particle optics (28 atoms, 144 k-points, 72-point k-mesh for the optics, 188 bands, k·p interpolation between the k-points): 29 s on 16 vCPUs (AMD EPYC)."]}}